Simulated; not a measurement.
{"formula": "Ba2ZnWO6", "space_group": "Fm-3m", "property": "permittivity and refractive index", "units": {}, "notes": ["The starting structure is a calculated one from the Materials Project, with 10 atoms in the primitive cell.", "The ground states with a U are in PBE+U (U = 6.2 eV on W).", "A method without structure_from relaxed the crystal itself. Its time sums all of its runs on this crystal, with any search of magnetic orders. A method with structure_from starts from that ground state, whose runs its time leaves out, and so does one with relaxed_again_from, which then relaxes the crystal by its own method. Runs on elements and free atoms, which many crystals share, are mostly left out too. Machines differ, so like runs' times can differ severalfold. K-points are counted before symmetry."], "calculated": {"the local density approximation": [{"method": "LDA", "program": "our DFT code", "structure_from": "LDA", "calculation": "the dielectric response", "qualified_as": {"refractive index": "of the electrons alone, at long wavelengths", "birefringence": "of the electrons alone, at long wavelengths; in size"}, "values": {"static permittivity": 29.6, "electronic permittivity": 5.02, "refractive index": 2.24, "birefringence": 0.0}, "vCPU_hours": 0.079, "longest_run": "Our DFT code, LDA DFPT Γ-point phonons, permittivity and Born charges with their ground state (10 atoms, 4×4×4 k-mesh, 4×4×4 k-mesh for the field's response in a reduced basis): 71 s on 4 vCPUs (AMD EPYC)"}], "GGAs": [{"method": "BLYP", "program": "our DFT code", "structure_from": "BLYP", "calculation": "the dielectric response", "qualified_as": {"refractive index": "of the electrons alone, at long wavelengths", "birefringence": "of the electrons alone, at long wavelengths; in size"}, "values": {"static permittivity": 60.8, "electronic permittivity": 4.81, "refractive index": 2.19, "birefringence": 0.0}, "vCPU_hours": 0.13, "longest_run": "Our DFT code, BLYP DFPT Γ-point phonons, permittivity and Born charges with their ground state (10 atoms, 4×4×4 k-mesh, 4×4×4 k-mesh for the field's response in a reduced basis): 2.0 min on 4 vCPUs (Intel Xeon)"}, {"method": "PBE", "program": "our DFT code", "structure_from": "PBE", "calculation": "the dielectric response", "qualified_as": {"refractive index": "of the electrons alone, at long wavelengths", "birefringence": "of the electrons alone, at long wavelengths; in size"}, "values": {"static permittivity": 42.1, "electronic permittivity": 4.91, "refractive index": 2.22, "birefringence": 0.0}, "vCPU_hours": 0.078, "longest_run": "Our DFT code, PBE DFPT Γ-point phonons, permittivity and Born charges with their ground state (10 atoms, 4×4×4 k-mesh, 4×4×4 k-mesh for the field's response in a reduced basis): 70 s on 4 vCPUs (AMD EPYC)"}, {"method": "PBEsol", "program": "our DFT code", "structure_from": "PBEsol", "calculation": "the dielectric response", "qualified_as": {"refractive index": "of the electrons alone, at long wavelengths", "birefringence": "of the electrons alone, at long wavelengths; in size"}, "values": {"static permittivity": 33.1, "electronic permittivity": 5.01, "refractive index": 2.24, "birefringence": 0.0}, "vCPU_hours": 0.14, "longest_run": "Our DFT code, PBEsol DFPT Γ-point phonons, permittivity and Born charges with their ground state (10 atoms, 4×4×4 k-mesh, 4×4×4 k-mesh for the field's response in a reduced basis): 2.1 min on 4 vCPUs (Intel Xeon)"}, {"method": "revPBE", "program": "our DFT code", "structure_from": "revPBE", "calculation": "the dielectric response", "qualified_as": {"refractive index": "of the electrons alone, at long wavelengths", "birefringence": "of the electrons alone, at long wavelengths; in size"}, "values": {"static permittivity": 53.1, "electronic permittivity": 4.88, "refractive index": 2.21, "birefringence": 0.0}, "vCPU_hours": 0.12, "longest_run": "Our DFT code, revPBE DFPT Γ-point phonons, permittivity and Born charges with their ground state (10 atoms, 4×4×4 k-mesh, 4×4×4 k-mesh for the field's response in a reduced basis): 1.8 min on 4 vCPUs (Intel Xeon)"}, {"method": "RPBE", "program": "our DFT code", "structure_from": "RPBE", "calculation": "the dielectric response", "qualified_as": {"refractive index": "of the electrons alone, at long wavelengths", "birefringence": "of the electrons alone, at long wavelengths; in size"}, "values": {"static permittivity": 59.7, "electronic permittivity": 4.86, "refractive index": 2.2, "birefringence": 0.0}, "vCPU_hours": 0.088, "longest_run": "Our DFT code, RPBE DFPT Γ-point phonons, permittivity and Born charges with their ground state (10 atoms, 4×4×4 k-mesh, 4×4×4 k-mesh for the field's response in a reduced basis): 79 s on 4 vCPUs (AMD EPYC)"}], "GGAs with dispersion forces": [{"method": "PBE+D3", "program": "our DFT code", "structure_from": "PBE+D3", "calculation": "the dielectric response", "qualified_as": {"refractive index": "of the electrons alone, at long wavelengths", "birefringence": "of the electrons alone, at long wavelengths; in size"}, "values": {"static permittivity": 34.5, "electronic permittivity": 4.92, "refractive index": 2.22, "birefringence": 0.0}, "vCPU_hours": 0.076, "longest_run": "Our DFT code, PBE+D3 DFPT Γ-point phonons, permittivity and Born charges with their ground state (10 atoms, 4×4×4 k-mesh, 4×4×4 k-mesh for the field's response in a reduced basis): 68 s on 4 vCPUs (AMD EPYC)"}, {"method": "revPBE+D3", "program": "our DFT code", "structure_from": "revPBE+D3", "calculation": "the dielectric response", "qualified_as": {"refractive index": "of the electrons alone, at long wavelengths", "birefringence": "of the electrons alone, at long wavelengths; in size"}, "values": {"static permittivity": 34.2, "electronic permittivity": 4.89, "refractive index": 2.21, "birefringence": 0.0}, "vCPU_hours": 0.082, "longest_run": "Our DFT code, revPBE+D3 DFPT Γ-point phonons, permittivity and Born charges with their ground state (10 atoms, 4×4×4 k-mesh, 4×4×4 k-mesh for the field's response in a reduced basis): 74 s on 4 vCPUs (AMD EPYC)"}], "meta-GGAs": [{"method": "r²SCAN", "program": "our DFT code", "structure_from": "r²SCAN", "calculation": "the dielectric response", "qualified_as": {"refractive index": "of the electrons alone, at long wavelengths", "birefringence": "of the electrons alone, at long wavelengths; in size"}, "values": {"static permittivity": 32.0, "electronic permittivity": 4.57, "refractive index": 2.14, "birefringence": 0.0}, "vCPU_hours": 0.35, "longest_run": "Our DFT code, r²SCAN DFPT Γ-point phonons, permittivity and Born charges with their ground state (10 atoms, 4×4×4 k-mesh, 4×4×4 k-mesh for the field's response in a reduced basis, 8×8×8 k-mesh for the sum of the electric susceptibility): 5.2 min on 4 vCPUs (Intel Xeon)"}, {"method": "r²SCAN", "program": "VASP 6.6.1", "structure_from": "r²SCAN", "calculation": "the dielectric response", "qualified_as": {"refractive index": "of the electrons alone, at long wavelengths", "birefringence": "of the electrons alone, at long wavelengths; in size"}, "notes": ["VASP calculated the response to a field from finite fields, and the vibrations at Γ from displacements in r²SCAN, for the crystal as our DFT code relaxed it."], "values": {"static permittivity": 29.7, "electronic permittivity": 4.53, "refractive index": 2.13, "birefringence": 0.0}}, {"method": "r²SCAN", "program": "our DFT code", "structure_from": "r²SCAN+rVV10", "calculation": "the dielectric response", "qualified_as": {"refractive index": "of the electrons alone, at long wavelengths", "birefringence": "of the electrons alone, at long wavelengths; in size"}, "values": {"electronic permittivity": 4.58, "refractive index": 2.14, "birefringence": 0.0}, "vCPU_hours": 0.26, "longest_run": "Our DFT code, r²SCAN DFPT permittivity and Born charges with their ground state (10 atoms, 4×4×4 k-mesh, 4×4×4 k-mesh for the field's response in a reduced basis): 1.9 min on 4 vCPUs (Intel Xeon)", "time_is_shared_with": ["r²SCAN+rVV10"]}, {"method": "r²SCAN", "program": "our DFT code", "structure_from": "r²SCAN+D4", "calculation": "the dielectric response", "qualified_as": {"refractive index": "of the electrons alone, at long wavelengths", "birefringence": "of the electrons alone, at long wavelengths; in size"}, "values": {"electronic permittivity": 4.57, "refractive index": 2.14, "birefringence": 0.0}, "vCPU_hours": 0.24, "longest_run": "Our DFT code, r²SCAN DFPT permittivity and Born charges with their ground state (10 atoms, 4×4×4 k-mesh, 4×4×4 k-mesh for the field's response in a reduced basis): 2.7 min on 4 vCPUs (Intel Xeon)", "time_is_shared_with": ["r²SCAN+D4"]}, {"method": "r²SCAN+D3", "program": "our DFT code", "structure_from": "r²SCAN+D3", "calculation": "the dielectric response", "qualified_as": {"refractive index": "of the electrons alone, at long wavelengths", "birefringence": "of the electrons alone, at long wavelengths; in size"}, "values": {"static permittivity": 29.6, "electronic permittivity": 4.57, "refractive index": 2.14, "birefringence": 0.0}, "vCPU_hours": 0.17, "longest_run": "Our DFT code, r²SCAN+D3 DFPT Γ-point phonons, permittivity and Born charges with their ground state (10 atoms, 4×4×4 k-mesh, 4×4×4 k-mesh for the field's response in a reduced basis): 2.6 min on 4 vCPUs (AMD EPYC)"}, {"method": "r²SCAN+D4", "program": "our DFT code", "structure_from": "r²SCAN+D4", "calculation": "the dielectric response", "values": {"static permittivity": 30.5}, "vCPU_hours": 0.24, "longest_run": "Our DFT code, r²SCAN DFPT permittivity and Born charges with their ground state (10 atoms, 4×4×4 k-mesh, 4×4×4 k-mesh for the field's response in a reduced basis): 2.7 min on 4 vCPUs (Intel Xeon)", "time_is_shared_with": ["r²SCAN"]}, {"method": "r²SCAN+rVV10", "program": "our DFT code", "structure_from": "r²SCAN+rVV10", "calculation": "the dielectric response", "values": {"static permittivity": 28.8}, "vCPU_hours": 0.26, "longest_run": "Our DFT code, r²SCAN DFPT permittivity and Born charges with their ground state (10 atoms, 4×4×4 k-mesh, 4×4×4 k-mesh for the field's response in a reduced basis): 1.9 min on 4 vCPUs (Intel Xeon)", "time_is_shared_with": ["r²SCAN"]}], "functionals with a Hubbard U": [{"method": "PBE+U", "program": "our DFT code", "structure_from": "PBE+U", "calculation": "the dielectric response", "qualified_as": {"refractive index": "of the electrons alone, at long wavelengths", "birefringence": "of the electrons alone, at long wavelengths; in size"}, "values": {"static permittivity": 42.2, "electronic permittivity": 4.82, "refractive index": 2.19, "birefringence": 0.0}, "vCPU_hours": 0.08, "longest_run": "Our DFT code, PBE+U DFPT Γ-point phonons, permittivity and Born charges with their ground state (10 atoms, 4×4×4 k-mesh, 4×4×4 k-mesh for the field's response in a reduced basis): 72 s on 4 vCPUs (AMD EPYC)"}], "hybrid functionals": [{"method": "B3LYP", "program": "our DFT code", "structure_from": "B3LYP", "calculation": "the dielectric response", "qualified_as": {"refractive index": "of the electrons alone, at long wavelengths", "birefringence": "of the electrons alone, at long wavelengths; in size"}, "values": {"static permittivity": 48.0, "electronic permittivity": 4.28, "refractive index": 2.07, "birefringence": 0.0}, "vCPU_hours": 1.1, "longest_run": "Our DFT code, B3LYP DFPT Γ-point phonons with their ground state (10 atoms, 4×4×4 k-mesh): 2.6 min on 16 vCPUs (AMD EPYC)"}, {"method": "HSE06", "program": "our DFT code", "structure_from": "HSE06", "calculation": "the dielectric response", "qualified_as": {"refractive index": "of the electrons alone, at long wavelengths", "birefringence": "of the electrons alone, at long wavelengths; in size"}, "values": {"static permittivity": 36.5, "electronic permittivity": 4.31, "refractive index": 2.08, "birefringence": 0.0}, "vCPU_hours": 1.7, "longest_run": "Our DFT code, HSE06 DFPT permittivity and Born charges with their ground state (10 atoms, 16 k-points, 32-point k-mesh for the field's response in a reduced basis, 3×3×3 k-mesh for the exact exchange in that response): 4.0 min on 16 vCPUs (AMD EPYC)"}, {"method": "HSE06+D3", "program": "our DFT code", "structure_from": "HSE06+D3", "calculation": "the dielectric response", "qualified_as": {"refractive index": "of the electrons alone, at long wavelengths", "birefringence": "of the electrons alone, at long wavelengths; in size"}, "values": {"static permittivity": 28.1, "electronic permittivity": 4.3, "refractive index": 2.07, "birefringence": 0.0}, "vCPU_hours": 0.82, "longest_run": "Our DFT code, HSE06+D3 DFPT Γ-point phonons with their ground state (10 atoms, 4×4×4 k-mesh): 2.2 min on 16 vCPUs (AMD EPYC)"}, {"method": "HSEsol", "program": "our DFT code", "structure_from": "HSEsol", "calculation": "the dielectric response", "qualified_as": {"refractive index": "of the electrons alone, at long wavelengths", "birefringence": "of the electrons alone, at long wavelengths; in size"}, "values": {"static permittivity": 30.4, "electronic permittivity": 4.38, "refractive index": 2.09, "birefringence": 0.0}, "vCPU_hours": 1.6, "longest_run": "Our DFT code, HSEsol DFPT permittivity and Born charges with their ground state (10 atoms, 3×3×3 k-mesh, 4×4×4 k-mesh for the field's response in a reduced basis, 3×3×3 k-mesh for the exact exchange in that response): 3.3 min on 16 vCPUs (AMD EPYC)"}, {"method": "PBE0", "program": "our DFT code", "structure_from": "PBE0", "calculation": "the dielectric response", "qualified_as": {"refractive index": "of the electrons alone, at long wavelengths", "birefringence": "of the electrons alone, at long wavelengths; in size"}, "values": {"static permittivity": 35.6, "electronic permittivity": 4.29, "refractive index": 2.07, "birefringence": 0.0}, "vCPU_hours": 1.3, "longest_run": "Our DFT code, PBE0 DFPT Γ-point phonons with their ground state (10 atoms, 4×4×4 k-mesh): 3.5 min on 16 vCPUs (AMD EPYC)"}, {"method": "r²SCAN with independent particles and HSE06's gap", "program": "our DFT code", "structure_from": "r²SCAN", "calculation": "an absorption spectrum", "values": {"electronic permittivity": 4.56}, "vCPU_hours": 0.28, "longest_run": "Our DFT code, r²SCAN single point with independent-particle optics (10 atoms, 5×5×5 k-mesh, 45 empty bands): 1.8 min on 4 vCPUs (AMD EPYC)", "time_is_shared_with": ["r²SCAN with independent particles and HSE06's gap, at 589 nm", "r²SCAN with independent particles and HSE06's gap, at long wavelengths"]}, {"method": "r²SCAN with independent particles and HSE06's gap, at 589 nm", "program": "our DFT code", "structure_from": "r²SCAN", "calculation": "an absorption spectrum", "qualified_as": {"birefringence": "in size"}, "values": {"refractive index": 2.19, "birefringence": 0.0}, "vCPU_hours": 0.28, "longest_run": "Our DFT code, r²SCAN single point with independent-particle optics (10 atoms, 5×5×5 k-mesh, 45 empty bands): 1.8 min on 4 vCPUs (AMD EPYC)", "time_is_shared_with": ["r²SCAN with independent particles and HSE06's gap", "r²SCAN with independent particles and HSE06's gap, at long wavelengths"]}, {"method": "r²SCAN with independent particles and HSE06's gap, at long wavelengths", "program": "our DFT code", "structure_from": "r²SCAN", "calculation": "an absorption spectrum", "qualified_as": {"birefringence": "in size"}, "values": {"refractive index": 2.13, "birefringence": 0.0}, "vCPU_hours": 0.28, "longest_run": "Our DFT code, r²SCAN single point with independent-particle optics (10 atoms, 5×5×5 k-mesh, 45 empty bands): 1.8 min on 4 vCPUs (AMD EPYC)", "time_is_shared_with": ["r²SCAN with independent particles and HSE06's gap", "r²SCAN with independent particles and HSE06's gap, at 589 nm"]}, {"method": "r²SCAN0", "program": "our DFT code", "structure_from": "r²SCAN0", "calculation": "the dielectric response", "qualified_as": {"refractive index": "of the electrons alone, at long wavelengths", "birefringence": "of the electrons alone, at long wavelengths; in size"}, "values": {"static permittivity": 30.4, "electronic permittivity": 4.13, "refractive index": 2.03, "birefringence": 0.0}, "vCPU_hours": 1.6, "longest_run": "Our DFT code, r²SCAN0 DFPT Γ-point phonons with their ground state (10 atoms, 4×4×4 k-mesh): 4.5 min on 16 vCPUs (AMD EPYC)"}, {"method": "r²SCANh", "program": "our DFT code", "structure_from": "r²SCANh", "calculation": "the dielectric response", "qualified_as": {"refractive index": "of the electrons alone, at long wavelengths", "birefringence": "of the electrons alone, at long wavelengths; in size"}, "values": {"static permittivity": 31.3, "electronic permittivity": 4.36, "refractive index": 2.09, "birefringence": 0.0}, "vCPU_hours": 0.93, "longest_run": "Our DFT code, r²SCANh DFPT Γ-point phonons with their ground state (10 atoms, 4×4×4 k-mesh): 2.4 min on 16 vCPUs (AMD EPYC)"}]}}